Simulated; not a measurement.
{"material": "TiGa", "structure_type": "space group P4/mmm", "space_group": "P4/mmm (123)", "method": "Plane-wave PAW DFT, on a perfect, fully ordered crystal. r²SCAN, PBEsol and RPBE each relaxed it at 0 K within its space group, and searched its primitive cell for a lower electronic or magnetic state. Each keeps its own lattice. The main method is r²SCAN, whose lattice and moments any further method takes, with no such search. Spin–orbit coupling is left out unless it's named. Each film or square line is a flawless single crystal at 295 K, with the bulk's bands, and with walls that are assumed to scatter every electron diffusely. Grain boundaries, liners, surface states and confinement are left out, so the narrowest widths only show that model's limit. It's solved in the relaxation-time approximation, in which each state takes the transport time of the nearest patch of the Fermi surface in the bulk's full Boltzmann solution for scattering by phonons. A mean is over 192 evenly spread orientations, as for long grains in series.", "lab_check": "This model passed its lab check on elemental metals' films. With diffuse faces the main method differed from 16 measured rises in resistivity of thin single-crystal films, of 6 elemental metals and nearly all from one laboratory, by 39% on average (12 too low), where our limit for passing is 50%, and gave about half of the one magnet's. It differed from 12 less certain values by a factor of 1.5 on average. An earlier study of this model missed a stricter limit on more films. Lines are unchecked. No compound has a firm check.", "conventional_cell_by_method": {"r²SCAN": {"a_A": 2.795, "c_A": 3.9524}, "PBEsol": {"a_A": 2.7779, "c_A": 3.9163}, "RPBE": {"a_A": 2.8442, "c_A": 4.0077}}, "primitive_cell_in_r²SCAN": {"vectors_A": [[2.795, 0.0, 0.0], [0.0, 2.795, 0.0], [0.0, 0.0, 3.9524]], "fractional_sites": [["Ti", 0.0, 0.0, 0.0], ["Ga", 0.5, 0.5, 0.5]]}, "largest_difference_from_a_fuller_solution_on_the_Cartesian_axes_at_5_to_20_nm_percent": {"r²SCAN": 6.2, "PBEsol": 6.9, "RPBE": 6.6}, "widths_nm": [2, 3, 4, 5, 7, 10, 15, 20, 30, 50], "mean_resistivity_uohm_cm": {"r²SCAN": {"bulk": 16.2, "film": [41.8, 34.0, 29.8, 27.2, 24.1, 21.6, 19.7, 18.8, 17.8, 17.1], "line": [69.6, 52.1, 43.2, 37.8, 31.6, 26.8, 23.1, 21.3, 19.5, 18.1]}, "PBEsol": {"bulk": 16.8, "film": [41.5, 34.0, 29.9, 27.4, 24.4, 22.1, 20.2, 19.3, 18.4, 17.7], "line": [68.1, 51.4, 42.8, 37.6, 31.6, 27.0, 23.5, 21.7, 20.0, 18.7]}, "RPBE": {"bulk": 19.0, "film": [44.8, 36.9, 32.6, 30.0, 26.8, 24.4, 22.5, 21.6, 20.7, 20.0], "line": [72.3, 54.8, 45.9, 40.5, 34.3, 29.5, 25.9, 24.0, 22.3, 20.9]}}, "least_and_most_of_the_orientations_tried_in_r²SCAN_uohm_cm": {"film": {"5 nm": [16.7, 38.6], "10 nm": [14.3, 31.7], "20 nm": [13.1, 28.0]}, "line": {"5 nm": [21.3, 52.1], "10 nm": [16.7, 38.5], "20 nm": [14.3, 31.4]}}, "by_top_face_in_r²SCAN_uohm_cm": {"(001), with the current along [100]": {"film": {"5 nm": 16.7, "10 nm": 14.3, "20 nm": 13.1}, "line": {"5 nm": 21.3, "10 nm": 16.7, "20 nm": 14.3}}, "(001), with the current at right angles to [100]": {"film": {"5 nm": 16.7, "10 nm": 14.3, "20 nm": 13.1}, "line": {"5 nm": 21.4, "10 nm": 16.7, "20 nm": 14.3}}, "(100), with the current along [010]": {"film": {"5 nm": 17.1, "10 nm": 14.6, "20 nm": 13.2}, "line": {"5 nm": 21.4, "10 nm": 16.7, "20 nm": 14.3}}, "(100), with the current at right angles to [010]": {"film": {"5 nm": 38.6, "10 nm": 31.7, "20 nm": 28.0}, "line": {"5 nm": 52.0, "10 nm": 38.5, "20 nm": 31.4}}, "(110), with the current along [001]": {"film": {"5 nm": 38.5, "10 nm": 31.7, "20 nm": 28.0}, "line": {"5 nm": 52.1, "10 nm": 38.5, "20 nm": 31.4}}, "(110), with the current at right angles to [001]": {"film": {"5 nm": 24.7, "10 nm": 18.4, "20 nm": 15.0}, "line": {"5 nm": 31.6, "10 nm": 21.2, "20 nm": 16.2}}, "(101), with the current along [010]": {"film": {"5 nm": 17.0, "10 nm": 14.5, "20 nm": 13.2}, "line": {"5 nm": 21.4, "10 nm": 16.7, "20 nm": 14.3}}, "(101), with the current at right angles to [010]": {"film": {"5 nm": 34.4, "10 nm": 27.5, "20 nm": 23.9}, "line": {"5 nm": 46.6, "10 nm": 33.4, "20 nm": 26.6}}, "(111), with the current along [1-10]": {"film": {"5 nm": 24.4, "10 nm": 18.0, "20 nm": 14.8}, "line": {"5 nm": 32.1, "10 nm": 21.6, "20 nm": 16.5}}, "(111), with the current at right angles to [1-10]": {"film": {"5 nm": 36.6, "10 nm": 29.4, "20 nm": 25.6}, "line": {"5 nm": 49.5, "10 nm": 35.8, "20 nm": 28.7}}}, "mean_resistivity_of_a_10_nm_line": {"range_across_methods_as_percent_of_their_mean": 9.7, "over_copper's_in_the_same_functional": {"r²SCAN": 3.3, "PBEsol": 3.37, "RPBE": 3.4}}, "mean_resistivity_of_a_5_nm_line": {"range_across_methods_as_percent_of_their_mean": 7.5, "over_copper's_in_the_same_functional": {"r²SCAN": 2.61, "PBEsol": 2.62, "RPBE": 2.63}}, "run_times": ["r²SCAN relaxation of the crystal, with a search for lower electronic states, in the DFT code (2 atoms): 79 s on 32 vCPUs (Intel Xeon).", "PBEsol relaxation of the crystal, with a search for lower electronic states, in the DFT code (2 atoms): 35 s on 32 vCPUs (AMD EPYC 9755).", "RPBE relaxation of the crystal, with a search for lower electronic states, in the DFT code (2 atoms): 148 s on 32 vCPUs (Intel Xeon).", "r²SCAN phonons and phonon-limited resistivity, in the DFT code (2 atoms): 492 s on 32 vCPUs (Intel Xeon).", "PBEsol phonons and phonon-limited resistivity, in the DFT code (2 atoms): 36 s on one H100.", "RPBE phonons and phonon-limited resistivity, in the DFT code (2 atoms): 38 s on one H100."]}